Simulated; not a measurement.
{"formula": "YbSe", "space_group": "Fm-3m", "property": "the elastic constants, and the bulk, shear and Young's moduli", "method": {"name": "small strains, starting from the crystal as relaxed in vdW-DF-cx", "program": "VASP 6.6.1", "run_in": "vdW-DF-cx", "as_run": ["VASP strained the relaxed crystal, in vdW-DF-cx."], "in_general": "The cell is strained slightly along each independent direction, its atoms are relaxed, and the elastic constants are read from the stresses, in the ground state's own method and magnetic order. The moduli are Hill's means for a dense polycrystal at 0 K. They say how a perfect crystal gives at first, and nothing of when it yields or breaks. Our DFT code, VASP or ABINIT gives the forces and stresses, and our own scripts fit the constants to them. Outside our DFT code they also relax the atoms, and they correct VASP's stress for its cutoff."}, "notes": ["VASP strained the relaxed crystal, in vdW-DF-cx."], "values": {"bulk_modulus_in_GPa": 59, "shear_modulus_in_GPa": 44, "Young's_modulus_in_GPa": 106}, "structure": {"cell": {"a": 5.754}, "sites": [["Yb", "4a", 0, 0, 0], ["Se", "4b", 0.5, 0.5, 0.5]], "relaxed_in": "vdW-DF-cx", "starting_structure": "a measured one from the Crystallography Open Database"}, "notes_on_the_results": {"notes": ["Elastic constants in GPa (atoms relaxed under strains of about 2%): C₁₁ = 160, C₁₂ = 7.7, C₄₄ = 29.9.", "A polycrystal, by Hill's mean: bulk modulus 58.6 GPa, shear modulus 44.0 GPa, Young's modulus 106 GPa, Poisson's ratio 0.20."]}, "run_times": {"this_calculation": ["The learned potential PET-OMat, finite-difference Hessian to precondition DFT's relaxation, 2 runs (2 atoms): 1 s each on 4 vCPUs (AMD EPYC).", "VASP, vdW-DF-cx relaxation in a fixed cell for the elastic constants, 2 runs (2 atoms, 20×20×20 k-mesh, 1 step): 2.7 to 2.9 min each on 16 vCPUs (AMD EPYC).", "Together these used 90 vCPU-minutes."]}}